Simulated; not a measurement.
{"formula": "Ca3Al2Si3O12", "space_group": "Ia-3d", "property": "relaxed structure and ground state", "method": {"name": "r²SCAN+D4", "program": "dft", "in_general": "The crystal is relaxed with density functional theory in a plane-wave PAW code, using r²SCAN+D4, with spin. That is r²SCAN, a meta-GGA functional, with the D4 correction for dispersion forces. DFT starts from a learned potential's guess (PET-MAD or PET-OMat) where that lies near the starting structure, and from the starting structure too where the guess goes far. A few collinear magnetic orders are tried wherever a moment survives, and the relaxation keeps the starting symmetry unless such an order lowers it. All this is at 0 K, for perfectly ordered crystals, without zero-point energy, spin–orbit coupling or a Hubbard U. D4 adds an attraction between pairs of atoms, whose strength goes by their elements, their numbers of neighbours and their estimated charges, and a term for triples. For many elements the pairs' strength can change abruptly with the number of neighbours, which put steps of up to 40 meV per atom in the energies of their measured crystals as we scaled the cells. Such steps turned up with Be, Na, Mg, K, Ca, Cr, Mn, Fe, Co, Ni, Rb, Sr, Tc, Ru, Pd, In, Sn, Cs, Ba, Eu, Re, Os, Tl and Pb, though seldom with some of them. Smaller ones, of up to about 7 meV per atom, also turned up with some of the other elements, most often Mo and W."}, "notes": ["The dispersion term of r²SCAN+D4 can change abruptly with an atom's number of neighbours. As we scaled measured crystals' cells, this put steps of up to 25 meV per atom in the energies of some with Ca. We didn't check this crystal or its elements' references for such a step. One could make its cell and energy wrong."], "structure": {"cell": {"a": 11.816}, "sites": [["Ca", "24c", 0.125, 0, 0.25], ["Al", "16a", 0, 0, 0], ["Si", "24d", 0.375, 0, 0.25], ["O", "96h", 0.0382, 0.0454, 0.6511]], "relaxed_in": "r²SCAN+D4", "starting_structure": "a measured one from the Crystallography Open Database", "before_relaxation": {"space_group": "Ia-3d", "cell": {"a": 11.847}, "sites": [["Ca", "24c", 0.125, 0, 0.25], ["Al", "16a", 0, 0, 0], ["Si", "24d", 0.375, 0, 0.25], ["O", "96h", 0.0382, 0.0453, 0.6514]]}}, "values": {"volume_Å3_per_atom": 10.31, "density_g_per_cm3": 3.63, "formation_energy_eV_per_atom": -3.359, "band_gap_eV": 5.92, "least_direct_gap_eV": 5.92, "magnetic_order": "none"}, "measured": ["Measured at 293 K: a = 11.847 Å (Geiger and Armbruster, American Mineralogist 82, 740, 1997; COD 9001868). The relaxed volume is 0.8% smaller. In the measured cell, the relaxed fractional coordinates put every atom within 0.01 Å of its measured place."], "notes_on_the_results": {"notes": ["Relaxed Ca₃Al₂Si₃O₁₂: space group Ia-3d, 80 atoms in the primitive cell, 10.31 Å³ per atom, 3.63 g/cm³", "Neighbours: Ca has 8 O (4 at 2.32 and 4 at 2.48 Å). Al has 6 O at 1.92 Å [AlO₆ octahedron]. Si has 4 O at 1.64 Å [SiO₄ tetrahedron, angles 103 to 113°]. O has 1 Si at 1.64 Å, 1 Al at 1.92 Å (Si–O–Al 136°) and 2 Ca at 2.32 and 2.48 Å. The shortest Ca–Si distance is 2.95 Å, Ca–Al 3.30 Å, Al–Si 3.30 Å, Ca–Ca 3.62 Å and Si–Si 3.62 Å.", "Formation energy: −3.359 eV per atom, from fcc Ca (space group Fm-3m), fcc Al (space group Fm-3m), Si (space group Fd-3m) and O₂ molecules.", "Magnetism: no moments survive from a start with parallel spins.", "Band gap (r²SCAN+D4): 5.92 eV, direct, at Γ."]}, "run_times": {"this_calculation": ["The learned potential PET-MAD, first guess at the structure, which DFT may not use (80 atoms): 11 s on 4 vCPUs (Intel Xeon).", "r²SCAN+D4 single point, 2 runs (80 atoms): 11 s (4×4×4 k-mesh) and 13 s (3×3×3 k-mesh, spin-polarised) on 16 vCPUs (AMD EPYC).", "r²SCAN+D4 relaxation (80 atoms, 3×3×3 k-mesh, 5 steps): 12 s on 16 vCPUs (AMD EPYC).", "r²SCAN+D4 single point with band energies, 3 runs (80 atoms, 3×3×3 k-mesh): from 19 s (bands at 8 k-points) to 44 s (bands at 2 k-points) on 16 vCPUs, summing to 85 s.", "Together these used 33 vCPU-minutes."]}}